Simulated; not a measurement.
{"formula": "Sc8Te4Se3S", "space_group": "R-3m", "property": "optical response and colour of a metal", "method": {"name": "r²SCAN", "program": "dft", "known_error": "In our tests on 21 metals, its reflectance near 633 nm missed the measured one by 4 percentage points in the median, but by 19 to 28 in copper, TiN and AuAl₂, and in an earlier test by 38 in VN."}, "notes": ["The spectrum is that of independent particles, without local fields or spin–orbit coupling. The free electrons' damping isn't calculated, but taken as 0.1 eV. The transitions between bands are smeared by 0.1 eV, and their lifetimes, which would smooth peaks and dips, are left out.", "A reflectance is a flat surface's at normal incidence, and the colour is that of its mirror reflection in daylight. They and ε are means over polarisations. The film is free-standing and has that mean ε, and the sunlight is AM1.5G. The sphere is far smaller than the wavelength, and a value for a range is a mean over photon energy. The dip is the lowest clear local minimum from 390 to 750 nm, and its place is only rough.", "The lowest plasmon is taken as the first energy at which ε₁ rises through zero with an ε₂ under 2, or under 5 if that zero is sharp. The strongest peak of energy loss can lie far higher. Over 8 eV ε₁ often grazes zero, so the plasmon can be many eV wide, and another zero could have counted. Its energy hasn't been tested against measurement."], "structure": {"cell": {"a": 7.935, "c": 19.791}, "sites": [["Sc", "6c", 0, 0, 0.2378], ["Sc", "18h", 0.1556, 0.8444, 0.5684], ["Te", "3a", 0, 0, 0], ["Te", "9e", 0.5, 0, 0], ["Se", "9d", 0.5, 0, 0.5], ["S", "3b", 0, 0, 0.5]], "relaxed_in": "r²SCAN", "starting_structure": "a calculated one from the Alexandria database"}, "values": {"unscreened_plasma_energy_of_free_electrons_eV": 1.67, "least_unscreened_plasma_energy_over_polarisations_eV": 1.07, "polarisation_of_plasmon_and_onset": "across c", "lowest_plasmon_eV": 17.55, "interband_onset_eV": null, "reflectance_percent": {"450 nm": 22, "550 nm": 32, "633 nm": 40, "650 nm": 42}, "permittivity_at_633_nm": {"ε1": -0.45, "ε2": 8.8}, "dip_in_reflectance": {"wavelength_nm": 450, "reflectance_percent": 22}, "interband_ε2": {"0.5 eV": 65, "0.75 eV": 26, "1 eV": 16, "1.25 eV": 15, "1.5 eV": 15, "2 eV": 8.4, "3 eV": 5.0, "5 eV": 7.5}, "plasmonic_quality_−ε1/ε2_at_633_nm": 0.05, "colour_CIELAB": {"L*": 64, "a*": 5, "b*": 15, "C*": 16}, "sunlight_absorbed_by_an_opaque_piece_percent": 54, "daylight_through_a_10_nm_film_percent": 52, "width_of_hyperbolic_range_eV": 0.05, "absorption_of_a_small_sphere_in_water_um2_per_um3": {"400 to 700 nm": 21, "700 to 1350 nm": 10}, "mean_interband_ε2_from_800_to_2500_nm": 22}, "ground_state": {"method": "r²SCAN", "program": "dft", "energy_above_hull_meV_per_atom": 54, "magnetic_order": "none"}, "notes_on_the_results": {"notes": ["The free electrons' plasma energy is 1.67 eV (1.9 across c and 1.1 along c). The plasmon is given for light polarised across c, where the crystal conducts best. That polarisation's ε₁ first rises through zero at 2.06 eV, but with an ε₂ of 6.1 that is too damped to count as a plasmon. The lowest zero that is sharp, or has little loss, is the plasmon at 17.55 eV.", "Up to 8 eV, the mean ε₂ of the transitions between bands has a local peak of 8.7 at 4.0 eV. For light polarised across c, the ε₂ of the transitions between bands is already over 1 at 0.3 eV, the lowest energy that is looked at, so no onset is given. A clear window, in which it stays under 1 just above the plasmon, is looked for only where the plasmon lies under 5 eV.", "At 633 nm, by axis, ε is −0.48 + 6.5i across c and −0.39 + 13i along c. Depending on the polarisation, it reflects 37% across c and 47% along c, a contrast of 10 points.", "Between 0.5 and 5 eV, a small sphere of it in water absorbs with its most prominent peak at 2.21 eV, where its cross-section for each volume is 25 μm² per μm³ and ε is 0.71 + 5.4i for the polarisation that absorbs most. By 5 eV that cross-section has risen further, to 45. The sphere's plasmon needs ε₁ near −3.5 and a small ε₂.", "From 1.03 eV to 1.08 eV the crystal is hyperbolic: ε₁ is negative for one polarisation and positive for another, and in both larger in size than ε₂. The loss matters least at 1.04 eV, where ε is −16 + 16i across c and 21 + 13i along c. Its lower end is set by the negative ε₁, and just beyond it ε is −17 + 17i across c. Its upper end is set by the negative ε₁, and just beyond it ε is −14 + 14i across c."]}, "run_times": {"this_property": ["r²SCAN single point with independent-particle optics (16 atoms, 6×6×6 k-mesh, 245 bands, k·p interpolation between the k-points): 3.4 min on 4 vCPUs (Intel Xeon)."]}}